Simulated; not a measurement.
{"formula": "Sb2Se3", "space_group": "Pnma", "property": "a dopant's or impurity's charge states, levels and formation energy", "of": {"defect": "interstitial H"}, "series": ["Guests between the atoms in Sb2Se3 (Pnma)", "H between the atoms in different crystals"], "results": {"r²SCAN+rVV10": {"method": {"name": "r²SCAN+rVV10 supercell at one k-point, searched from several starting structures in PBEsol, corrected for its size, and set against HSE06's band edges, with the energies of the states that are stable or nearly so from a larger supercell of 120 atoms at four k-points", "program": "VASP 6.6.1 for the supercells and the alignment of the band edges, and our DFT code for the host's permittivities, gap in HSE06 and competing phases, with our own scripts for the search, the relaxations and the size correction", "known_error": "As it's run here, 10 levels of interstitial hydrogen were 0.07 eV from measured ones on average, or 25% of their mean depth, and mostly too deep. The tests of the method as it's run here weren't blind: the calculation, and our rules for which values count, were refined after results on those cases had been seen, though nothing was fitted to them. With earlier builds and no larger supercell, a blind test passed our mark on hydrogen in eight semiconductors, whose depths were 0.07 eV from measured ones on average (17% of the mean depth). Formation energies were checked only for 8 interstitial 3d metals in Si, and were 0.43 eV (16%) from measured ones on average, and mostly too low.", "formation_energies": "They are VASP's, all shifted by under 0.01 eV, which is our DFT code's difference from it on single points at a charge of +1, each with its own elements. That is because VASP's PAW files here are lighter."}, "values": {"host_band_gap_in_HSE06_eV": 1.41, "stable_charges": [1, -1], "transition_levels": [{"charges": "+1/-1", "above_valence_band_eV": 0.96, "below_conduction_band_eV": 0.46}], "formation_energy_with_fermi_level_at_valence_band_top_eV": {"+1": 0.34, "-1": 2.25}, "formation_energy_with_fermi_level_in_mid_gap_eV": 1.05, "growth_for_these_energies": {"favours_the_defect": "most", "chemical_potentials_from_elements_at_0_K_eV": {"H": -0.71}, "in_equilibrium_with": ["H₂ gas at 1000 K and 1 bar"]}}, "bader_charges": {"method": "Bader's partition of r²SCAN+rVV10's density in our DFT code, on VASP's structures and spins, in units of e. They are usually much smaller than formal charges.", "by_the_cell's_charge": {"+1": {"guest": -0.03, "nearest_neighbours": [{"element": "Se", "count": 1, "mean_charge": -0.28, "in_the_perfect_crystal": -0.68}]}, "−1": {"guest": -0.35, "nearest_neighbours": [{"element": "Sb", "count": 1, "mean_charge": 1.04, "in_the_perfect_crystal": 1.01}]}}}, "second_code": {"method": "Our DFT code repeated the stable states in r²SCAN+rVV10 as single points on VASP's structures and spins, with its own PAW files and its own energies of the elements. It then searched each for a lower electronic state, with the spin free and the atoms held. The structures, the band edges, any change in a larger supercell and any hydrogen-like estimate are taken from the first calculation, so those aren't checked.", "levels_above_valence_band": {"(+1/−1)": {"VASP_eV": 0.96, "dft_eV": 0.96, "difference_as_percent_of_the_gap": 0.3}}, "formation_energy_from_the_elements_in_mid_gap": {"VASP_eV": 0.33, "dft_eV": 0.34, "difference_as_percent": 1.2}, "search_by_charge": {"+1": "It found no state more than 0.05 eV lower.", "−1": "It found no state more than 0.05 eV lower."}}}, "HSE06": {"method": {"name": "HSE06 supercell at one k-point, with the atoms relaxed from where r²SCAN+rVV10 left them after a search in PBEsol, and corrected for its size, with r²SCAN+rVV10's changes of energy in a larger supercell of 120 atoms at four k-points", "program": "Our DFT code, after the semilocal runs in VASP 6.6.1, with our own scripts for the search, the relaxations and the size correction", "known_error": "As it's run here, 10 levels of interstitial hydrogen were 0.06 eV from measured ones on average, or 23% of their mean depth. The tests of the method as it's run here weren't blind: the calculation, and our rules for which values count, were refined after results on those cases had been seen, though nothing was fitted to them. With an earlier build of VASP, no larger supercell and the atoms held, a blind test passed our mark on hydrogen in eight semiconductors, whose depths were 0.09 eV from measured ones on average (20% of the mean depth)."}, "values": {"host_band_gap_eV": 1.44, "stable_charges": [1, -1], "transition_levels": [{"charges": "+1/-1", "above_valence_band_eV": 1.03, "below_conduction_band_eV": 0.41}]}}, "DD-RSH-CAM": {"method": {"name": "DD-RSH-CAM supercell at one k-point, with the atoms relaxed from where r²SCAN+rVV10 left them after a search in PBEsol, and corrected for its size, with r²SCAN+rVV10's changes of energy in a larger supercell of 120 atoms at four k-points", "program": "Our DFT code, after the semilocal runs in VASP 6.6.1, with our own scripts for the search, the relaxations and the size correction", "known_error": "As it's run here, 10 levels of interstitial hydrogen were 0.18 eV from measured ones on average, or 67% of their mean depth, and mostly too deep. We count that as a miss. The tests of the method as it's run here weren't blind: the calculation, and our rules for which values count, were refined after results on those cases had been seen, though nothing was fitted to them. With an earlier build of VASP, no larger supercell and the atoms held, a blind test passed our mark on hydrogen in eight semiconductors, whose depths were 0.13 eV from measured ones on average (29% of the mean depth)."}, "values": {"host_band_gap_eV": 1.37, "stable_charges": [1, -1], "transition_levels": [{"charges": "+1/-1", "above_valence_band_eV": 1.0, "below_conduction_band_eV": 0.37}]}}}, "agreement": "The functionals r²SCAN+rVV10, HSE06 and DD-RSH-CAM agree that this defect can turn positive (a donor level) or negative (an acceptor level), and that it is stable at a charge of +1 and −1. A level counts here however deep it is, and needn't dope the crystal. The one level that can be compared is (+1/−1): r²SCAN+rVV10, HSE06 and DD-RSH-CAM put it 68%, 72% and 73% of the way up their gaps, and differ by 5% of the gap. These results aren't independent: the hybrids start from r²SCAN+rVV10's structures and spins, or from each other's, and try no other charge, and r²SCAN+rVV10 takes HSE06's band edges.", "formation_energy_from_the_elements_in_mid_gap": {"about": "The guest comes from its element at 0 K, and any atom that it replaces returns to its own, so no compound limits their chemical potentials. The Fermi level is in the middle of HSE06's gap, and each method has its own lowest charge there. The elements have r²SCAN's structures and magnetic orders in each method, but for weak moments and moves worth under 0.05 eV, and any change that r²SCAN found in a larger supercell is added in each. Unless it's noted otherwise, the r²SCAN and rev-vdW-DF2 values are VASP's, shifted by our DFT code's difference from it on single points in r²SCAN. The HSE06 value comes from the same code and supercells as its levels, with no dispersion forces. The rev-vdW-DF2 value comes from single points in VASP on r²SCAN's structures and spins, at each charge within 0.5 eV of the lowest in r²SCAN. HSE06's and rev-vdW-DF2's formation energies haven't been checked against measurements.", "r²SCAN+rVV10": {"program": "VASP, shifted towards our DFT code", "charge": 1, "energy_eV": 0.34}, "HSE06": {"program": "our DFT code", "charge": 1, "energy_eV": 0.34, "by_charge_with_fermi_level_at_valence_band_top_eV": {"+1": -0.38, "−1": 1.69}}, "rev-vdW-DF2": {"program": "VASP, shifted towards our DFT code", "charge": 1, "energy_eV": 0.35}, "agreement": {"on_the_sign": "they agree", "spread_eV": 0.01, "spread_as_percent_of_the_mean_size": 3}}, "explaining_quantities": {"about": "These are for the first supercell, and the charges that came out stable, except those whose energy is only an estimate. Each functional relaxes from the last one's structure, and stops once it's predicted to gain under 8 meV more (16 in r²SCAN, after its first step), so distances may be a few hundredths of an Å off its own minimum, or still the last one's. One k-point can split bonds that should be equal, by as much as 6% for a soft centre in a narrow gap, and so a splitting of that size doesn't show a real distortion. A guest's move off its site may be false too. Orbitals are Kohn–Sham ones at the supercell's one k-point, which misses the band edges, and count from that functional's own valence-band top with no correction for the cell's charge, so they aren't transition levels. The nearest atoms needn't all be bonded.", "host_band_edges_on_r²SCAN+rVV10's_structure_with_the_mean_potentials_aligned": {"r²SCAN+rVV10": {"valence_band_top_eV": 0.0, "conduction_band_bottom_eV": 1.09}, "HSE06": {"valence_band_top_eV": -0.21, "conduction_band_bottom_eV": 1.21}}, "host_static_permittivity_in_r²SCAN_principal_values": [12.8, 101.4, 108.6], "r²SCAN+rVV10": {"moments_and_shares": "within VASP's atomic spheres", "by_charge": {"+1": {"nearest_atoms_Å": {"Se": [1.49, 2.75, 2.79, 2.87]}, "largest_move_of_a_host_atom_Å": 0.23, "the_cell's_moment_μB": 0, "highest_filled_orbital": {"eV": -0.07, "percent_on_the_guest": 0}, "lowest_empty_orbital": {"eV": 1.34, "percent_on_the_guest": 0}}, "-1": {"nearest_atoms_Å": {"Sb": [1.78, 2.81], "Se": [2.93, 2.94]}, "largest_move_of_a_host_atom_Å": 0.93, "the_cell's_moment_μB": 0, "highest_filled_orbital": {"eV": -0.03, "percent_on_the_guest": 0}, "lowest_empty_orbital": {"eV": 1.37, "percent_on_the_guest": 0}}}}, "HSE06": {"moments_and_shares": "Hirshfeld's and Voronoi's, in our DFT code", "by_charge": {"+1": {"nearest_atoms_Å": {"Se": [1.48, 2.72, 2.83, 2.9]}, "largest_move_of_a_host_atom_Å": 0.25, "the_cell's_moment_μB": 0, "highest_filled_orbital": {"eV": -0.07, "percent_on_the_guest": 0}, "lowest_empty_orbital": {"eV": 1.79, "percent_on_the_guest": 1}}, "-1": {"nearest_atoms_Å": {"Sb": [1.74, 2.84], "Se": [2.93, 2.94]}, "largest_move_of_a_host_atom_Å": 0.98, "the_cell's_moment_μB": 0, "highest_filled_orbital": {"eV": -0.04, "percent_on_the_guest": 0}, "lowest_empty_orbital": {"eV": 1.77, "percent_on_the_guest": 0}}}}, "DD-RSH-CAM": {"moments_and_shares": "Hirshfeld's and Voronoi's, in our DFT code", "by_charge": {"+1": {"nearest_atoms_Å": {"Se": [1.49, 2.71, 2.81, 2.9]}, "largest_move_of_a_host_atom_Å": 0.24, "the_cell's_moment_μB": 0, "highest_filled_orbital": {"eV": -0.07, "percent_on_the_guest": 0}, "lowest_empty_orbital": {"eV": 1.71, "percent_on_the_guest": 0}}, "-1": {"nearest_atoms_Å": {"Sb": [1.74, 2.83], "Se": [2.93, 2.94]}, "largest_move_of_a_host_atom_Å": 0.97, "the_cell's_moment_μB": 0, "highest_filled_orbital": {"eV": -0.04, "percent_on_the_guest": 0}, "lowest_empty_orbital": {"eV": 1.7, "percent_on_the_guest": 0}}}}}, "structure": {"host": {"relaxed_in": "r²SCAN+rVV10", "relaxed_by": "our DFT code", "cell": {"a": 12.011, "b": 3.989, "c": 11.609}, "sites": [["Sb", "4c", 0.0304, 0.25, 0.171], ["Sb", "4c", 0.3552, 0.25, 0.9615], ["Se", "4c", 0.0531, 0.25, 0.6286], ["Se", "4c", 0.2104, 0.25, 0.3061], ["Se", "4c", 0.3721, 0.25, 0.5542]], "starting_structure": "a measured one from the Crystallography Open Database"}, "defect_in_r²SCAN+rVV10": {"supercell_vectors_Å": [[0.0, 0.0, -11.609], [0.0, -11.966, 0.0], [-12.011, 0.0, 0.0]], "the_16_nearest_atoms_from_the_guest_by_charge_Å": {"+1": [["Se", 1.17, -0.1, -0.91], ["Se", -2.75, -0.04, -0.09], ["Se", 0.13, 1.96, 1.99], ["Se", 0.12, -2.05, 2.01], ["Sb", 2.36, 2.05, 0.55], ["Sb", 2.34, -2.19, 0.56], ["Sb", -1.63, 1.97, -2.07], ["Sb", -1.63, -2.07, -2.08], ["Sb", 0.93, -0.05, 3.83], ["Se", -0.82, -0.05, -3.86], ["Se", 1.14, 3.92, -0.95], ["Se", 3.3, -0.04, 2.73], ["Se", 1.13, -4.06, -0.94], ["Sb", -3.7, 1.99, 2.21], ["Sb", -3.7, -2.0, 2.21], ["Se", -2.72, 3.95, -0.12]], "-1": [["Sb", 1.01, 1.44, 0.24], ["Sb", 1.75, -2.16, 0.42], ["Se", -0.08, -2.07, -2.07], ["Se", -0.15, 1.97, -2.18], ["Sb", -2.81, -0.06, -0.87], ["Se", -2.12, 1.96, 0.9], ["Se", 2.92, -0.12, -0.79], ["Se", 0.78, -0.11, 2.94], ["Se", -2.05, -2.08, 0.89], ["Sb", 1.11, -0.16, -3.56], ["Se", 3.9, 1.91, 2.11], ["Se", -3.07, -0.05, 3.8], ["Se", 3.92, -2.1, 2.08], ["Se", 0.76, 3.91, 2.96], ["Sb", -2.86, 3.94, -0.94], ["Sb", 3.23, -0.02, 3.81]]}}}, "notes": {"on all the methods": ["Charges from +1 to −1 were calculated, in a supercell of 60 atoms whose images lie 11.6 Å apart. There, at one mean-value k-point, away from Γ, VASP relaxed 77 defect structures with PBEsol, and then, with r²SCAN+rVV10, the best at each charge that the defect held. A relaxation stops, often at its first step in the second functional, once it is predicted to gain under 4 meV more in the first or 8 meV in the second (16 after its first step), and that gain is counted. One that runs out of steps may have up to 50 meV left. The size correction (after Kumagai and Oba) uses a static permittivity of 13 to 109 by axis. Of the structures in PBEsol, 48 began from random places, at charges of +1 and −1, and seven of these came to no usable end. An earlier best structure at each such charge was also relaxed further in PBEsol, towards a tolerance of 0.2 meV. Where PBEsol left other forms near the best there, the lowest few were relaxed in r²SCAN+rVV10 too. Last, two in PBEsol began from the best structure of a nearby charge. That stage found no clearly lower state that is counted. Since the first supercell's size can decide between close structures, two more of them, at a charge of −1, were relaxed in r²SCAN+rVV10 in a larger one too. No clearly lower state came of that.", "Only its likeliest places and some random ones were calculated, so a lower one may have been missed.", "Only the nearest neighbours are listed, so longer bonds may be left out.", "Every value leaves out spin–orbit coupling, which in r²SCAN+rVV10 narrows the host's gap by 0.09 eV (8%).", "The host was relaxed with its symmetry kept. On a coarser k-mesh that both codes took, VASP's gap with the supercell's PAW files differs from our DFT code's in HSE06 by −0.030 eV (−2.1%), and in DD-RSH-CAM by −0.054 eV (−4.0%). The conduction-band bottom is set by our DFT code's gap, so depths below it from VASP's cells would change by as much against VASP's own.", "DD-RSH-CAM's share of exact exchange comes from the electronic permittivity in r²SCAN, and wasn't made self-consistent. Fitted to the screening in the random-phase approximation on r²SCAN's bands, its inverse range is 1.19 Å⁻¹.", "The search can still miss a lower structure. In 91 settled defects of a random sample, twelve further random starting structures at each charge that they held lowered the least energy at some Fermi level by over 0.1 eV in 11, in r²SCAN's first supercell. The median of those falls was 0.4 eV (17% of the gap), and the largest 1.9 eV. Counting unstable charges too, 27 of 424 states fell by over 0.1 eV. This record's search had one more round than was tested there, and how often that still misses a structure wasn't measured.", "To scale any error here, 0.1 eV is 7.1% of this crystal's gap in HSE06. The tests and other runs of ours that the methods' notes cite mostly used earlier builds of the programs."], "on r²SCAN+rVV10": ["Aligned by the mean electrostatic potential, HSE06's valence-band top lies 0.21 eV below r²SCAN+rVV10's, and its conduction-band bottom 0.12 eV above r²SCAN+rVV10's, whose gap is 1.09 eV with the supercell's settings. Unless it is said below, a deep level stays put while those edges move, so its depth changes by that edge's shift.", "With r²SCAN+rVV10, VASP also relaxed the states that are stable or nearly so in a larger supercell, of 120 atoms whose images lie 16.7 Å apart, and corrected them likewise. That changed their energies by −0.01 eV at +1 and +0.08 eV at −1. In that cell they and the perfect crystal were last relaxed with four k-points in place of one, which by itself changed their energies by up to 0.01 eV. The results include those changes, while the structures are the first cell's. Any other charge takes the change of the nearest one that was repeated. Counting from the valence-band top, the first cell alone gave (+1/−1) at 0.91 eV.", "The level (+1/−1) takes more than one electron at once (negative U), and there the charge 0 lies 0.45 eV higher by a hydrogen-like estimate.", "At a charge of +1, it has 1 Se at 1.49 Å. At a charge of −1, it has 1 Sb at 1.78 Å, and one Sb atom has moved 0.9 Å towards it.", "H₂ is taken as no richer than at 1000 K and 1 bar, and all else is at 0 K.", "The chemical potentials rest on energies at 0 K in r²SCAN+rVV10, by our DFT code, of the elements, the host and any competing phases, each relaxed within its symmetry and searched for lower magnetic states in small cells. Those phases were picked from lists of known and predicted crystals by earlier calculations and learned potentials' estimates, so one may have been missed. Unmeasured cells that seem to be only the host with a little of the guest weren't counted."], "on HSE06": ["Our DFT code then relaxed the perfect cell and two of the defect's structures in HSE06, on the same lattice but without dispersion forces. The perfect cell's atoms moved by up to 0.03 Å, which gained 0.14 eV, and the defect's structures were given the same moves beforehand. The valence-band top and the gap of 1.44 eV are HSE06's by our DFT code for the crystal's own cell, whose atoms were relaxed likewise, but on a k-mesh and with its symmetry kept. That widened the gap by 0.03 eV.", "At each structure's end our DFT code searched for a lower electronic state, with the net spin free. The atoms were held in that search, so it can miss a state that is lower only once they have moved. For the states that count it found none more than 0.03 eV lower.", "With r²SCAN+rVV10, VASP also relaxed the states that are stable or nearly so in a larger supercell, of 120 atoms whose images lie 16.7 Å apart, and corrected them likewise. That changed their energies by −0.01 eV at +1 and +0.08 eV at −1. In that cell they and the perfect crystal were last relaxed with four k-points in place of one, which by itself changed their energies by up to 0.01 eV. HSE06 wasn't run in that cell, and its energies at those charges are given the same changes. Any other charge takes the change of the nearest one that was repeated.", "As the Fermi level rises through the gap, the defect's charge goes from +1 to −1. (+1/−1) lies 1.03 eV above the valence-band top and 0.41 eV below the conduction-band bottom. It takes more than one electron at once (negative U), and there the charge 0 lies 0.41 eV higher by a hydrogen-like estimate.", "Counting from the valence-band top, the study from r²SCAN+rVV10's energies, in HSE06's gap of 1.41 eV on r²SCAN's structure, has (+1/−1) at 0.96 eV.", "At a charge of +1, it has 1 Se at 1.48 Å. At a charge of −1, it has 1 Sb at 1.74 Å, and one Sb atom has moved 1.0 Å towards it.", "The defect's own relaxation in HSE06 gained 0.01 eV at +1 and 0.04 eV at −1.", "From H₂ gas at 1000 K and 1 bar, whatever else that would form, H⁺ costs 0.33 eV with the Fermi level at the valence-band top."], "on DD-RSH-CAM": ["Our DFT code then relaxed the perfect cell and two of the defect's structures in DD-RSH-CAM, on the same lattice but without dispersion forces. The perfect cell's atoms moved by up to 0.03 Å, which gained 0.07 eV, and the defect's structures were given the same moves beforehand. The valence-band top and the gap of 1.37 eV are DD-RSH-CAM's by our DFT code for the crystal's own cell, whose atoms were relaxed likewise, but on a k-mesh and with its symmetry kept. That widened the gap by 0.02 eV. DD-RSH-CAM's share of exact exchange falls from 100% at short range to 7% at long range, which is the inverse of the crystal's electronic permittivity, and is half way between at 0.4 Å.", "At each structure's end our DFT code searched for a lower electronic state, with the net spin free. The atoms were held in that search, so it can miss a state that is lower only once they have moved. For the states that count it found none more than 0.03 eV lower.", "With r²SCAN+rVV10, VASP also relaxed the states that are stable or nearly so in a larger supercell, of 120 atoms whose images lie 16.7 Å apart, and corrected them likewise. That changed their energies by −0.01 eV at +1 and +0.08 eV at −1. In that cell they and the perfect crystal were last relaxed with four k-points in place of one, which by itself changed their energies by up to 0.01 eV. DD-RSH-CAM wasn't run in that cell, and its energies at those charges are given the same changes. Any other charge takes the change of the nearest one that was repeated.", "As the Fermi level rises through the gap, the defect's charge goes from +1 to −1. (+1/−1) lies 1.00 eV above the valence-band top and 0.37 eV below the conduction-band bottom. It takes more than one electron at once (negative U), and there the charge 0 lies 0.37 eV higher by a hydrogen-like estimate.", "Counting from the valence-band top, the study from r²SCAN+rVV10's energies, in HSE06's gap of 1.4 eV, has (+1/−1) at 0.96 eV. That puts (+1/−1) 0.46 eV below HSE06's conduction-band bottom.", "At a charge of +1, it has 1 Se at 1.49 Å. At a charge of −1, it has 1 Sb at 1.74 Å, and one Sb atom has moved 1.0 Å towards it.", "The defect's own relaxation in DD-RSH-CAM gained 0.01 eV at +1 and 0.02 eV at −1.", "From H₂ gas at 1000 K and 1 bar, whatever else that would form, H⁺ costs 0.37 eV with the Fermi level at the valence-band top."]}, "run_times": ["HSE06 single point, with a search for lower states, in our DFT code (60 atoms): 1,130 s on 8 vCPUs (Intel Xeon).", "HSE06 relaxation, with a search for lower states, in our DFT code, 3 runs (60 to 61 atoms): 950 to 2,633 s each on 8 vCPUs (AMD EPYC, Intel Xeon).", "HSE06 band edges of the host in our DFT code, 2 runs (20 atoms): 64 to 227 s each on 16 vCPUs (Intel Xeon).", "HSE06 relaxation of the host's own cell in our DFT code (20 atoms): 90 s on 8 vCPUs (AMD EPYC).", "DD-RSH-CAM single point, with a search for lower states, in our DFT code (60 atoms): 1,050 s on 8 vCPUs (AMD EPYC).", "DD-RSH-CAM relaxation, with a search for lower states, in our DFT code, 3 runs (60 to 61 atoms): 1,059 to 2,373 s each on 8 vCPUs (AMD EPYC, Intel Xeon).", "DD-RSH-CAM band edges of the host in our DFT code, 2 runs (20 atoms): 96 to 157 s each on 16 vCPUs (Intel Xeon).", "DD-RSH-CAM relaxation of the host's own cell in our DFT code (20 atoms): 147 s on 8 vCPUs (AMD EPYC).", "HSE06 single point of a reference in our DFT code (2 atoms): 5 s on 8 vCPUs (AMD EPYC).", "DD-RSH-CAM single point of a reference in our DFT code (2 atoms): 18 s on 8 vCPUs (Intel Xeon).", "r²SCAN+rVV10 single point, with a search for lower states, in our DFT code, 3 runs (60 to 61 atoms): 58 to 157 s each on 8 vCPUs (AMD EPYC, Intel Xeon).", "r²SCAN+rVV10 single point of a reference in our DFT code (2 atoms): 4 s on 8 vCPUs (AMD EPYC)."]}